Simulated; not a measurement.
{"formula": "SrNiSn", "space_group": "P4/nmm", "property": "Bader charges", "method": {"name": "r²SCAN, with Bader's analysis of the density", "program": "our DFT code", "known_error": "In our tests on over 100 crystals, our DFT code's and VASP's mean charges of an element differed by 0.01 e in the median, and by about 0.3 e at most, in perchlorates, where our DFT code's match a calculation with all the electrons."}, "notes": ["A Bader charge is not an oxidation state: in a salt it's usually smaller, and in an alloy it also counts how the atoms share the space.", "Our own script averages the atoms' charges, and gives any maximum of the density on a bond between two like atoms of a non-metal or metalloid to those atoms.", "Electrons between the atoms, as in an electride, count as an atom's unless the density has a maximum there.", "The values leave out spin–orbit coupling."], "values": {"mean_charges_e": {"Sr": 1.31, "Ni": -0.51, "Sn": -0.8}, "mean_basin_volumes_Å3": {"Sr": 21.9, "Ni": 17.4, "Sn": 36.0}}, "structure": {"origin_choice": 2, "cell": {"a": 4.569, "c": 7.207}, "sites": [["Sr", "2c", 0.25, 0.25, 0.3141], ["Ni", "2a", 0.75, 0.25, 0], ["Sn", "2c", 0.25, 0.25, 0.8275]], "relaxed_in": "r²SCAN", "starting_structure": "a calculated one from the Alexandria database"}, "ground_state": {"method": "r²SCAN", "program": "our DFT code", "energy_above_hull_meV_per_atom": 90, "magnetic_order": "none"}, "notes_on_the_results": {"notes": ["The remaining notes are on the crystal's structure and ground state.", "Another structure of this formula, one from OQMD in space group P2_1/c, lies 50 meV per atom below the crystal."]}, "run_times": {"this_property": ["Our DFT code, r²SCAN single point with Bader charges (6 atoms, 576 k-points): 23 s on 4 vCPUs (Intel Xeon)."]}}